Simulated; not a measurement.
{"material": "amorphous SiO₂/largely crystalline HfO₂ with an oxide layer of Tm, at 10.9×10¹⁴ cations/cm²", "family": "thinner and thicker dipole layers between amorphous silica and largely crystalline hafnia", "design": {"dopant": "Tm", "codopant": null, "share": 50, "cations": 12}, "added_cations_1e14_per_cm2": {"Tm": 10.88}, "method": "Learned potentials made this structure. NEP89 quenched the two films, and PET-MAD relaxed them, and then, with every mass set to 25 u, melted the middle of the stack at 5000 K, held it at 3200 K for 4.5 ps, cooled it to 1400 K in 9 ps and then to 100 K, and relaxed it. r²SCAN in our DFT code at 500 eV (PAW, Γ point, dipole correction) then relaxed it for up to 12 steps, towards 0.12 eV/Å. Atoms tagged 0 stayed where the potentials put them, and those tagged 2 moved as one body. The undoped stacks' and crystalline oxides' values were calculated beforehand in our DFT code, with the same PAW files. A threshold shift is the vacuum step of a blank, which is the same stack with a layer of HfO₂, less this stack's. The learned potential is poor for open 4f shells, so it melted Lu in place of Tm, and only the DFT relaxation tells the two apart. There Tm is trivalent, with its 4f electrons held in the core, so their levels are left out of the gap. The blank's layer has as many cations as this one. What HSE06 adds to the blank is taken from a blank with eight. No cell was tested for whether bonds still join the silica to the hafnia.", "check_against_measurements": "At this dose the method failed its check. With La, Al and Y, mean shifts from the blank were 0.37 V off, where predicting no shift gives 0.29, though the three came out in the measured order. From the stack with no layer, which wasn't the check's zero, they were 0.20 V off. The measured values were interpolated or scaled from other doses, and the other elements and quantities are unchecked at this one. No measured shift was compared for Tm.", "limits": "There is no silicon channel, gate metal or fixed charge, and the layer was put at the interface by hand. The potentials have no explicit long-range electrostatics. PET-MAD's energies favour large dipoles more than r²SCAN's do, so it probably exaggerates differences between layers. The slab's free faces can set its gap. The melt's height is fixed by an assumed volume for each oxide, which the added thickness mostly repeats.", "note": "This is one small glass. Its step scatters from glass to glass by 0.6 to 1.2 V, depending on the layer, so only the mean of many is a prediction. A state's shares are as our DFT code divides it among the atoms, and another division would give other shares.", "caution": "Some of these results are doubtful; see the notes after them.", "zero_of_the_shifts": "The blank only adds HfO₂ to HfO₂, which should shift nothing, yet its vacuum step lies 0.41 ± 0.05 V from that of the stack with no layer, for an unknown cause. So the zero of these shifts is unsure by about that much, and those from the blank were mostly more negative than the measured ones. This layer's mean shift is negative from the blank and positive from the stack with no layer, so the calculation doesn't show which way it moves a threshold.", "threshold_shift_of_all_cells_V": {"mean": -0.392, "standard_error": 0.08, "cells": 128, "mean_from_the_stack_with_no_layer": 0.018}, "r2SCAN": {"vacuum_step_hafnia_less_silica_eV": -1.82, "slab_gap_eV": 4.021, "highest_filled_state_shares": {"O": 0.95, "Si": 0.03, "Hf": 0.0, "Tm": 0.02}, "lowest_empty_state_shares": {"O": 0.51, "Si": 0.0, "Hf": 0.34, "Tm": 0.15}, "threshold_shift_V": 0.065, "largest_force_left_eV_per_angstrom": 0.319, "dopants": {"Tm": {"effective_coordination_number": 5.15, "oxygen_bond_angstrom": 2.22, "share_of_its_oxygens_on_Si": 0.53, "share_of_its_oxygens_on_Hf": 0.53}}, "Si_O_Si_bridges": 37, "oxygens_on_one_Si": 22, "O_O_bonds": 0}, "structure_from_the_learned_potentials": {"cell_angstrom": [10.5, 10.5, 30.0], "elements": "O Si O Si O O O O O O Si O Si O O O O Si O Si O O O Si O O Si O O O O Si Si Si O O Si O Si O O O O O O O Si Si Si O Si O Si Si O Si O O O O Si O Si Si O O O O O O Si O O Hf O O Hf Hf Hf Hf O Hf O O Hf O Hf Hf Hf Hf O Hf O O O Hf O O Hf Hf O O O O O O O O O O O Hf Hf O O O O O Hf O Hf Hf O Hf Hf O O O Hf O O O O O O O Hf O O O O O O O Tm O Tm Tm O Tm O O Tm O O Tm O Tm Tm O O O O O Tm O Tm Tm Tm O O O O O", "tags": "011100111010010010100100011001100000111000110001110100000111101111111011211212222112122221111221122112222122121211212221211211122221121111121211111111111111111111111111111111", "positions_angstrom": [[3.092, 1.121, 7.371], [9.882, 8.956, 11.114], [5.209, 6.358, 9.703], [6.077, 9.8, 10.593], [2.183, 6.984, 5.579], [3.866, 6.94, 7.62], [2.028, 1.985, 9.559], [9.752, 8.292, 9.623], [5.348, 3.126, 11.922], [9.058, 6.115, 8.289], [2.282, 9.361, 10.535], [5.565, 9.463, 7.212], [1.804, 0.98, 8.336], [0.176, 6.049, 10.37], [3.583, 2.873, 5.556], [0.832, 9.074, 6.218], [7.067, 10.389, 11.756], [8.568, 6.41, 6.778], [1.903, 9.969, 9.111], [7.041, 9.083, 7.774], [3.903, 4.361, 7.854], [9.195, 8.195, 12.365], [1.005, 6.893, 7.891], [4.42, 4.039, 6.339], [9.868, 6.897, 5.889], [5.487, 8.466, 11.35], [6.017, 4.615, 15.214], [9.535, 0.22, 5.21], [8.294, 2.97, 7.839], [7.927, 1.745, 10.172], [5.002, 0.376, 10.147], [8.001, 0.454, 5.742], [0.483, 0.132, 5.944], [3.167, 1.306, 5.765], [6.786, 10.088, 5.005], [8.024, 4.979, 6.156], [9.814, 4.796, 11.094], [6.594, 5.181, 13.786], [0.811, 3.6, 16.114], [7.524, 7.674, 7.02], [7.779, 2.079, 5.564], [0.487, 0.898, 7.391], [6.97, 9.126, 9.38], [0.824, 0.005, 17.36], [7.997, 10.326, 7.272], [5.934, 3.531, 6.546], [3.774, 6.914, 5.976], [8.092, 3.177, 9.425], [4.77, 2.644, 13.337], [0.987, 8.754, 11.406], [7.532, 3.424, 6.488], [3.106, 7.962, 10.432], [3.947, 5.738, 8.727], [5.308, 9.598, 5.615], [4.627, 8.132, 5.264], [0.841, 7.464, 6.367], [4.285, 0.281, 5.198], [4.271, 6.227, 12.091], [8.348, 1.797, 12.919], [9.584, 0.031, 11.189], [8.275, 0.976, 11.533], [4.343, 5.45, 5.511], [10.295, 6.865, 9.008], [4.511, 7.282, 10.902], [7.482, 3.898, 15.699], [8.408, 5.214, 11.81], [9.548, 3.708, 9.963], [2.863, 5.436, 9.874], [6.872, 4.132, 9.747], [1.712, 0.873, 5.133], [9.05, 8.264, 14.007], [0.103, 4.44, 14.956], [3.738, 3.094, 22.989], [8.38, 10.275, 20.286], [3.96, 0.636, 17.225], [8.938, 8.341, 24.943], [5.566, 1.282, 18.335], [10.235, 3.09, 24.571], [2.324, 8.342, 23.47], [4.987, 3.09, 24.573], [6.459, 10.09, 23.181], [8.016, 2.547, 17.199], [5.24, 5.476, 16.315], [8.988, 6.589, 22.986], [1.287, 1.091, 19.158], [8.938, 1.343, 24.943], [10.235, 6.589, 24.571], [10.236, 10.089, 24.572], [7.572, 1.34, 23.468], [0.179, 0.43, 15.524], [10.269, 10.351, 19.846], [3.439, 3.248, 20.575], [10.154, 3.299, 17.26], [8.987, 10.089, 22.986], [3.689, 8.343, 24.947], [6.338, 4.304, 19.599], [2.452, 9.835, 19.197], [3.689, 4.847, 24.947], [2.323, 4.843, 23.472], [9.088, 3.182, 20.899], [3.241, 9.496, 15.253], [0.879, 4.84, 24.994], [3.689, 1.343, 24.946], [8.939, 4.842, 24.944], [1.21, 6.592, 23.182], [8.353, 3.735, 19.017], [8.989, 3.09, 22.985], [6.132, 8.339, 24.991], [8.014, 1.494, 21.328], [6.46, 3.09, 23.182], [2.332, 4.765, 21.41], [4.986, 10.089, 24.572], [3.104, 9.203, 17.256], [0.142, 2.534, 19.928], [6.131, 1.34, 24.994], [2.568, 2.653, 18.922], [1.21, 3.09, 23.184], [1.21, 10.092, 23.183], [7.573, 4.84, 23.468], [6.122, 3.208, 17.909], [2.322, 1.342, 23.472], [1.471, 6.558, 20.899], [10.193, 5.112, 20.578], [7.572, 8.341, 23.468], [3.576, 9.952, 20.856], [6.834, 6.251, 19.381], [2.588, 8.247, 21.33], [3.738, 10.091, 22.988], [4.986, 6.589, 24.572], [6.459, 6.59, 23.181], [3.738, 6.593, 22.987], [6.556, 1.19, 16.507], [10.44, 8.928, 14.737], [0.881, 8.34, 24.995], [1.723, 4.782, 16.828], [2.588, 1.219, 21.137], [0.161, 4.849, 18.578], [1.435, 0.48, 14.055], [7.574, 4.64, 21.33], [0.881, 1.34, 24.995], [10.403, 7.669, 20.371], [6.131, 4.839, 24.993], [8.282, 8.85, 18.653], [7.591, 1.002, 18.788], [6.305, 8.196, 18.993], [1.634, 7.867, 16.983], [2.05, 9.046, 13.512], [7.214, 0.668, 14.484], [7.864, 9.199, 14.475], [0.635, 6.574, 15.503], [9.148, 6.724, 14.53], [5.228, 1.154, 13.862], [8.538, 6.631, 20.752], [3.199, 2.388, 13.057], [0.337, 4.494, 12.289], [10.408, 8.481, 18.413], [1.514, 2.193, 15.858], [3.571, 1.693, 10.933], [6.227, 5.011, 11.508], [4.894, 3.492, 14.729], [9.009, 1.429, 15.685], [2.882, 10.275, 11.716], [4.414, 7.847, 17.904], [7.529, 8.537, 21.164], [8.753, 4.685, 13.887], [5.263, 2.477, 20.199], [3.642, 5.756, 17.704], [3.309, 1.16, 15.074], [2.022, 5.796, 11.81], [4.371, 4.839, 19.505], [9.907, 6.373, 17.698], [1.827, 5.992, 19.073], [5.237, 10.044, 19.727], [1.727, 6.929, 13.678]]}, "structure_after_r2SCAN": {"cell_angstrom": [10.5, 10.5, 30.0], "elements": "O Si O Si O O O O O O Si O Si O O O O Si O Si O O O Si O O Si O O O O Si Si Si O O Si O Si O O O O O O O Si Si Si O Si O Si Si O Si O O O O Si O Si Si O O O O O O Si O O Hf O O Hf Hf Hf Hf O Hf O O Hf O Hf Hf Hf Hf O Hf O O O Hf O O Hf Hf O O O O O O O O O O O Hf Hf O O O O O Hf O Hf Hf O Hf Hf O O O Hf O O O O O O O Hf O O O O O O O Tm O Tm Tm O Tm O O Tm O O Tm O Tm Tm O O O O O Tm O Tm Tm Tm O O O O O", "tags": "011100111010010010100100011001100000111000110001110100000111101111111011211212222112122221111221122112222122121211212221211211122221121111121211111111111111111111111111111111", "positions_angstrom": [[3.092, 1.121, 7.371], [10.021, 8.923, 11.085], [5.242, 6.362, 9.673], [6.196, 9.778, 10.577], [2.183, 6.984, 5.579], [3.866, 6.94, 7.62], [2.076, 1.99, 9.546], [9.836, 8.3, 9.597], [5.408, 3.238, 11.814], [9.058, 6.115, 8.289], [2.372, 9.368, 10.455], [5.565, 9.463, 7.212], [1.804, 0.98, 8.336], [0.266, 6.019, 10.314], [3.583, 2.873, 5.556], [0.832, 9.074, 6.218], [7.194, 10.38, 11.759], [8.568, 6.41, 6.778], [1.899, 9.974, 9.064], [7.041, 9.083, 7.774], [3.903, 4.361, 7.854], [9.29, 8.104, 12.258], [1.005, 6.893, 7.891], [4.42, 4.039, 6.339], [9.868, 6.897, 5.889], [5.554, 8.477, 11.342], [6.25, 4.434, 15.097], [9.535, 0.22, 5.21], [8.294, 2.97, 7.839], [8.031, 1.671, 10.074], [5.212, 0.402, 10.059], [8.001, 0.454, 5.742], [0.483, 0.132, 5.944], [3.167, 1.306, 5.765], [6.786, 10.088, 5.005], [8.024, 4.979, 6.156], [9.92, 4.781, 10.962], [6.753, 5.007, 13.661], [0.969, 3.292, 15.833], [7.524, 7.674, 7.02], [7.779, 2.079, 5.564], [0.487, 0.898, 7.391], [7.06, 9.069, 9.381], [1.008, -0.267, 17.049], [7.997, 10.326, 7.272], [5.934, 3.531, 6.546], [3.774, 6.914, 5.976], [8.147, 3.149, 9.406], [4.758, 2.776, 13.2], [1.124, 8.761, 11.383], [7.532, 3.424, 6.488], [3.241, 8.026, 10.252], [3.947, 5.738, 8.727], [5.308, 9.598, 5.615], [4.627, 8.132, 5.264], [0.841, 7.464, 6.367], [4.285, 0.281, 5.198], [4.352, 6.319, 12.105], [8.437, 1.887, 12.777], [9.707, 0.004, 11.209], [8.407, 0.969, 11.443], [4.343, 5.45, 5.511], [10.314, 6.848, 9.004], [4.547, 7.311, 10.855], [7.657, 3.58, 15.461], [8.523, 5.201, 11.683], [9.621, 3.671, 9.861], [2.954, 5.371, 9.951], [6.919, 4.079, 9.746], [1.712, 0.873, 5.133], [9.119, 8.014, 13.89], [0.202, 4.158, 14.743], [3.916, 2.795, 22.641], [8.588, 9.949, 19.981], [4.012, 0.407, 17.066], [9.116, 8.041, 24.596], [5.736, 0.977, 18.056], [10.413, 2.79, 24.224], [2.502, 8.043, 23.123], [5.165, 2.791, 24.225], [6.637, 9.791, 22.834], [8.2, 2.197, 16.91], [5.618, 5.315, 16.267], [9.166, 6.29, 22.638], [1.485, 0.824, 18.842], [9.116, 1.043, 24.596], [10.413, 6.29, 24.224], [10.414, 9.79, 24.225], [7.75, 1.04, 23.12], [0.329, 0.104, 15.242], [10.468, 10.091, 19.52], [3.609, 2.984, 20.236], [10.353, 2.934, 16.997], [9.165, 9.789, 22.638], [3.867, 8.043, 24.599], [6.518, 4.039, 19.232], [2.57, 9.472, 18.89], [3.867, 4.547, 24.6], [2.501, 4.544, 23.124], [9.23, 2.876, 20.565], [3.685, 9.194, 15.019], [1.058, 4.541, 24.646], [3.867, 1.044, 24.598], [9.117, 4.542, 24.596], [1.388, 6.292, 22.835], [8.514, 3.402, 18.7], [9.167, 2.791, 22.637], [6.31, 8.04, 24.644], [8.185, 1.177, 20.984], [6.638, 2.79, 22.835], [2.514, 4.469, 21.08], [5.164, 9.79, 24.225], [3.311, 8.888, 16.975], [0.278, 2.227, 19.609], [6.309, 1.04, 24.646], [2.592, 2.548, 18.619], [1.388, 2.791, 22.836], [1.388, 9.793, 22.836], [7.751, 4.54, 23.12], [6.314, 2.879, 17.594], [2.5, 1.042, 23.124], [1.652, 6.273, 20.597], [10.402, 4.806, 20.282], [7.75, 8.041, 23.121], [3.749, 9.631, 20.499], [7.018, 5.977, 19.049], [2.786, 7.94, 21.008], [3.916, 9.792, 22.64], [5.164, 6.29, 24.224], [6.637, 6.29, 22.833], [3.917, 6.294, 22.64], [6.604, 0.878, 16.174], [10.526, 8.611, 14.637], [1.059, 8.041, 24.648], [1.907, 4.457, 16.536], [2.781, 0.923, 20.73], [0.444, 4.463, 18.331], [1.757, 0.021, 13.923], [7.733, 4.355, 20.981], [1.059, 1.04, 24.648], [10.609, 7.41, 20.114], [6.309, 4.54, 24.646], [8.562, 8.505, 18.362], [7.763, 0.636, 18.435], [6.543, 7.899, 18.54], [1.868, 7.567, 16.663], [2.446, 8.616, 13.329], [7.254, 0.46, 14.173], [7.934, 8.972, 14.36], [0.678, 6.278, 15.294], [9.225, 6.45, 14.322], [5.152, 1.207, 13.519], [8.74, 6.34, 20.376], [3.167, 2.851, 12.822], [0.342, 4.26, 12.162], [10.694, 8.199, 18.15], [1.66, 1.905, 15.496], [3.736, 1.679, 10.788], [6.358, 5.11, 11.436], [4.984, 3.432, 14.672], [9.119, 1.085, 15.377], [3.074, 10.272, 11.584], [4.577, 7.542, 17.632], [7.722, 8.231, 20.841], [8.891, 4.254, 13.604], [5.421, 2.17, 19.847], [3.789, 5.496, 17.406], [3.515, 0.864, 14.93], [2.383, 5.05, 12.018], [4.551, 4.553, 19.189], [10.145, 6.012, 17.503], [2.041, 5.746, 18.777], [5.412, 9.697, 19.39], [1.896, 6.547, 13.558]]}, "notes_on_the_results": {"known_limit": "Where our DFT code holds a lanthanide's 4f shell in the core, it uses pslibrary's PAW files with an added f projector. That projector was set by agreement with VASP, so a repeat in VASP isn't wholly independent. "}, "run_times": ["melt and quench of 2 cells with the learned potential PET-MAD, 64 runs (174 atoms): 3,238 to 5,021 s each on 4 vCPUs (AMD EPYC).", "r²SCAN relaxation in our DFT code, 128 runs (174 atoms): 156 to 1,093 s each on 16 vCPUs (AMD EPYC, Intel Xeon).", "HSE06 single point in our DFT code, 4 runs (174 atoms): 609 to 1,750 s each on 16 vCPUs (AMD EPYC, Intel Xeon)."]}